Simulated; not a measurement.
{"formula": "Ag3AsS4", "space_group": "Pmn2_1", "property": "doping limits", "method": {"name": "r²SCAN supercells of the charged native defects, at one k-point, corrected for their size, and set against HSE06's band edges", "program": "VASP 6.6.1, with our DFT code for the band edges and the permittivity, and pydefect 0.10.1 for the correction", "known_error": "Where two crystals' limits differed by 0.75 eV or more, the one with the lower value had reached the higher measured carrier density in 26 of 26 p-type pairs, mostly against three oxides, and 36 of 47 n-type ones, and in wide gaps the limits can be too hopeful by 0.7 eV or more."}, "notes": ["The limits are from vacancies of Ag, As and S; the vacancy of a whole AsS₄ ion; interstitial Ag, As and S; the antisites S on Ag, S on As, Ag on S, As on Ag and As on S. Net charges are in brackets, with any spin. With its electrons paired, each is taken at its usual charges, or, if it has none, at growing charges of both signs, up to one that is too great for it, and beyond 4 only as far as its ions' full charges lead. Unpaired electrons are tried where one of those states has a level for them. A listed state needn't be the defect's stable one anywhere in the gap, and at a high charge may include carriers that the host traps beside it. No molecular ion was calculated as an interstitial. The supercell has 48 atoms, and its images lie 9.6 Å apart. There, at one mean-value k-point, away from Γ, VASP relaxed 67 defect structures with PBEsol, and then, with r²SCAN, each defect's best at each charge that it held. A relaxation stops, often at its first step in the second functional, once it is predicted to gain under 4 meV more in the first or 8 meV in the second, and that gain is counted. One that runs out of steps may have up to 50 meV left. The size correction (after Kumagai and Oba) uses a static permittivity of 9.7 to 10.3 by axis.", "A limit is the Fermi level at which the first of these native defects costs nothing, and says nothing of whether a dopant dissolves or is shallow.", "The remaining notes are on the crystal's structure and ground state.", "r²SCAN puts Cu's and Ag's filled d levels too high, so such a compound's gap is typically 0.6 to 1.1 eV too narrow, and can close."], "values": {"host_band_gap_eV": 1.56, "p_type_limit_above_valence_band_eV": 0.14, "n_type_limit_below_conduction_band_eV": 0.32, "growth_for_these_limits": "the best for each doping"}, "structure": {"cell": {"a": 7.817, "b": 6.987, "c": 6.615}, "sites": [["Ag", "2a", 0, 0.1495, 0], ["Ag", "4b", 0.2327, 0.3096, 0.46], ["As", "2a", 0, 0.8143, 0.4792], ["S", "2a", 0, 0.1029, 0.6101], ["S", "2a", 0, 0.8132, 0.1485], ["S", "4b", 0.2294, 0.6592, 0.5839]], "relaxed_in": "r²SCAN", "starting_structure": "a measured one from the Crystallography Open Database"}, "ground_state": {"method": "r²SCAN", "program": "our DFT code", "energy_above_hull_meV_per_atom": 0, "magnetic_order": "none"}, "notes_on_the_results": {"notes": ["Aligned by the mean electrostatic potential, HSE06's valence-band top lies 0.47 eV below r²SCAN's, and its conduction-band bottom 0.25 eV above r²SCAN's, whose gap is 0.84 eV with the supercell's settings. The chemical potentials are bounded by the crystal's competing phases, calculated in our DFT code with r²SCAN at 0 K. Any lower form of its own formula is ignored.", "p-type limit: 0.14 eV, counted from the valence-band top into the gap. With the Fermi level there, interstitial Ag (+) costs nothing. By HSE06's edges that is too near the edge to tell whether p-type doping is hindered. This is in the growth that favours p-type doping most, with chemical potentials, counted from the elements at 0 K, of −0.25 eV for Ag, −0.46 eV for As and 0.00 eV for S, in equilibrium with elemental S and solid AgAsS₂ from the Materials Project.", "In that growth, with the Fermi level at the valence-band top, the formation energies, in the order in which the donors would pin it, are −0.14 eV for interstitial Ag (+), 0.62 eV for As on Ag (2+), 1.10 eV for interstitial As (3+), 0.53 eV for Ag on S (+), 0.60 eV for S on Ag (+) and 1.08 eV for S on As (+). For the AsS₄ vacancy (3+) and the AsS₄ vacancy (2+) there is only a rough estimate from PBEsol, by which each would pin the Fermi level later. Interstitial Ag (+) has 6 S at 2.69 to 3.16 Å and 3 Ag at 2.79 to 2.98 Å.", "n-type limit: 0.32 eV, counted from the conduction-band bottom into the gap. With the Fermi level there, the Ag vacancy (−) costs nothing. This is in the growth that favours n-type doping most, with chemical potentials, counted from the elements at 0 K, of −0.21 eV for Ag, −0.49 eV for As and −0.02 eV for S, in equilibrium with solid Ag₃AsS₃ from the Materials Project and solid Ag₇AsS₆ from the Materials Project.", "In that growth, with the Fermi level at the conduction-band bottom, the formation energies, in the order in which the acceptors would pin it, are −0.32 eV for the Ag vacancy (−), 2.40 eV for the As vacancy (4−, spin 1/2), 4.79 eV for the As vacancy (5−), 0.99 eV for As on S (−), 1.10 eV for the S vacancy (−, spin 1/2) and 1.29 eV for interstitial S (−, spin 1/2). Where a defect costs more at a greater charge, by these energies it never takes that charge with the Fermi level in the gap. For the S vacancy (2−), interstitial S (2−), Ag on S (−) and Ag on S (3−) there is only a rough estimate from PBEsol, by which each would pin the Fermi level later. Around the Ag vacancy (−), its 4 nearest S (at first 2.51 to 2.58 Å away) move about 0.15 Å inwards.", "The S vacancy (2+), the S vacancy (+), interstitial As (5+), interstitial As (2+), interstitial As (4+), S on Ag (3+), S on Ag (2+), Ag on S (3+), Ag on S (2+), As on Ag (4+), As on Ag (+) and As on Ag (3+) are left out, since each doesn't hold that charge here, and takes electrons from the valence band or from distant atoms. Whether a defect holds a charge was tested only in PBEsol or r²SCAN, so a state that is left out might be held with the Fermi level between r²SCAN's band edge and HSE06's. The p-type limit lies beyond r²SCAN's own band edge, so such a state could pin the Fermi level sooner. A hole or an electron in a wide orbital that is made of a band's own states is taken to move with that band's edge from r²SCAN to HSE06. The formation energies above include that change, which is 0.25 eV for the S vacancy (−, spin 1/2)."]}, "run_times": {"this_property": ["Our DFT code, r²SCAN single point (16 atoms, 36 k-points): 10 s on 4 vCPUs (AMD EPYC).", "Our DFT code, HSE06 single point with band energies (16 atoms, 54 k-points, bands at 2 k-points): 3.8 min on 16 vCPUs (AMD EPYC).", "Our DFT code, r²SCAN single point with band energies (16 atoms, 54 k-points, bands at 4 k-points): 17 s on 4 vCPUs (AMD EPYC).", "Our DFT code, r²SCAN DFPT Γ-point phonons, permittivity and Born charges with their ground state (16 atoms, 72 k-points, 294-point k-mesh for the density and further k-points of its own for the field's response): 5.4 min on 16 vCPUs (AMD EPYC).", "pydefect, finite-size charge corrections, 84 runs: 1 to 3 s each on 4 vCPUs (AMD EPYC), summing to 3.1 min.", "Its runs, timed or not, include those on the perfect crystal, and any on an element, but not those behind its hull of competing phases."]}}